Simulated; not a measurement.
{"formula": "Sc2ZrCo", "space_group": "Imm2", "property": "electric field gradients and quadrupole couplings", "method": {"name": "r²SCAN", "program": "dft", "known_error": "In our tests on 74 crystals, none a known magnet or with a U, 83 quadrupole couplings lay typically 10% from the measured ones, but small ones can be far off, and in four salts with nearly degenerate d orbitals Fe's Mössbauer splittings were mostly 1.6 to 3 times too large."}, "notes": ["The gradients are for atoms at rest. Vzz is the tensor's principal value of largest size. A coupling is the size of eQVzz/h, for the isotope's tabulated quadrupole moment Q (Stone, IAEA, INDC(NDS)-0833, 2021). A site's number counts its element's sites in the structure's order.", "The gradients are those of the magnetic state, whose order, uneven filling of the orbitals or slight distortion can give a site a gradient or an asymmetry that the structure's symmetry forbids. Where it makes a site's atoms differ, the largest is given. An NQR line leaves out the hyperfine field of that order, which would split it.", "The remaining notes are on the crystal's structure and ground state.", "r²SCAN puts the magnetic metals Cr, Fe and Co too low in energy beside many of their compounds, so one that has been made can seem unstable, most of all where that element is among its competing phases.", "r²SCAN can give a metal moments that are too large, or that the real one lacks, and can choose the wrong order."], "caution": "Some of these results are doubtful; see the notes after them.", "values": {"sites": {"Sc1": {"Vzz_1e21_V_per_m2": 3.43, "asymmetry": 0.19, "Vzz_axis": "along b", "isotope": "45Sc", "quadrupole_coupling_size_MHz": 18.3, "highest_NQR_line_MHz": 3.9}, "Sc2": {"Vzz_1e21_V_per_m2": 1.86, "asymmetry": 0.73, "Vzz_axis": "along a", "isotope": "45Sc", "quadrupole_coupling_size_MHz": 9.9, "highest_NQR_line_MHz": 2.0}, "Zr": {"Vzz_1e21_V_per_m2": 10.6, "asymmetry": 0.22, "isotope": "91Zr", "quadrupole_coupling_size_MHz": 45.2, "highest_NQR_line_MHz": 13.4}, "Co": {"Vzz_1e21_V_per_m2": -3.72, "asymmetry": 0.26, "isotope": "59Co", "quadrupole_coupling_size_MHz": 37.8, "highest_NQR_line_MHz": 8.05}}}, "structure": {"cell": {"a": 3.311, "b": 4.83, "c": 9.919}, "sites": [["Sc", "2a", 0, 0, 0], ["Sc", "2b", 0, 0.5, 0.206], ["Zr", "2a", 0, 0, 0.4115], ["Co", "2b", 0, 0.5, 0.7089]], "relaxed_in": "r²SCAN", "starting_structure": "a calculated one from the Alexandria database"}, "ground_state": {"method": "r²SCAN", "program": "dft", "energy_above_hull_meV_per_atom": 62, "magnetic_order": "antiferromagnetic"}, "notes_on_the_results": {"notes": ["At Zr and Co, a coarser mesh of k-points may change the gradient by up to a quarter, or by 0.04 × 10²¹ V/m² where it is small.", "The remaining notes are on the crystal's structure and ground state.", "Another structure of this formula, one from Alexandria in space group Pnma, lies 13 meV per atom below the crystal."]}, "run_times": {"this_property": ["r²SCAN single point with electric field gradients, 2 runs (8 atoms, spin-polarised): 2.2 min (1,200 k-points) and 4.5 min (2,448 k-points) on 16 vCPUs (Intel Xeon)."]}}